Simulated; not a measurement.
{"what": "the N 1s XPS line at a defect", "defect": "a vacancy of Ti", "place": "4.2 Å inside the electrode from interface 1", "stack": "monoclinic HfO₂(010) between TiN(001) electrodes with 3.7 more O per nm²", "series": ["XPS lines: A vacancy of Ti, in a stack of monoclinic HfO₂(010) between TiN(001) electrodes with 3.7 more O per nm², by its depth"], "model": "The clean cell has 296 atoms and an area of 107 Å², with sides of 10.6 and 10.7 Å. It repeats the electrode and the oxide with no vacuum, so it's a shorted capacitor with two interfaces, whose outer planes of metal are 21.8 Å apart. The electrode is 5 atomic planes of rock-salt TiN(001). It's strained by +2.5% and −3.0% in the plane, to fit the oxide, which has r²SCAN's lattice. The oxide has 4 O atoms beyond its formula for each interface. From interface 1 to 2, its planes of 8 cations have 12, 16, 16, 16, 16, 16, 16 and 12 O atoms before, between and after them. The learned potential PET-MAD annealed its faces from 2200 K, with springs that kept the electrode whole and the layers from mixing. r²SCAN took the lowest of 3 such stacks, tried 14 local disturbances on it (none of the last round lowered it by over 0.06 eV), and relaxed its atoms and period. It is one model, and a real interface has many structures. ", "method": "XPS binding energies by ΔSCF in VASP 6.6.1, with plane waves to 420 eV and PAW potentials, in the meta-GGA r²SCAN, the meta-GGA LAK and the GGA PBEsol, each self-consistent. A binding energy is the total energy with one core electron taken from one atom, less the ground state's, with the atoms held. The valence electrons relax about the hole. The hole is spherical and has no spin, and the other core electrons are frozen, so there are no multiplets, spin–orbit splittings, satellites or widths. The structures were relaxed beforehand in our DFT code's r²SCAN. The runs have the one k-point (¼, ¼, 0), 0.2 eV of Gaussian smearing and no spin. The electron goes to the Fermi level, so the cell stays neutral. The hole's periodic images are removed by this study's own model of a Gaussian charge between grounded plates, with the oxide's calculated optical permittivity. The metal's electrons screen the hole, partly on its own atom, whose gain is counted in the bands within about 1 eV of the Fermi level. Holes are made only in the metal and within about 5.5 Å of it, since in so small a cell a further one and its images can pull the oxide's conduction band down to the Fermi level. The defect has the lowest form that a search found near its site, from starts that were built by rule or proposed by learned potentials. It's named as it was built, and its bonds show what it became. Only a few of the added and near atoms have a hole. Most near ones were picked for a bond to an added atom or for the largest change of their potential in our DFT code, so they aren't typical. The Fermi level sets its charge. Its own images are removed by that model too, with the static permittivity and a charge that is fitted to the far atoms' levels. The PAW files are Hf_sv_GW, N, O and Ti_sv. Where mixing didn't settle, a run went on by direct minimisation, and any error from FEXCP is that first try's.", "known_errors": "Against measurements, this study's HSE06 values (r²SCAN's at metals) were off on average by 0.32 eV (28.4%) in 55 shifts of atoms at interfaces or defects (with the right sign in 50 of the 51 of 0.3 eV or more), 0.33 eV (12.1%) in 16 shifts between layers (with the right sign in 16 of the 16 of 0.3 eV or more) and 0.42 eV (42% of a typical shift of 1 eV) in 38 lines counted from another element's or from a metal's Fermi level. Our marks are 25% with nine right signs in ten for each of the first two groups, and 0.5 eV for the third. By those, the first misses. Without GeO₂'s values, whose miss led us to change Ge's PAW file, the first group was 0.29 eV (26.6%) off, and the first misses. 49 more measured values have no calculated one. A measured peak's assignment to a bonding is itself often inferred, and some were measured on another shell, as Ga's and Ge's 3d. As a test of the frozen core, HSE06's shifts between gas molecules were set against all-electron ΔSCF in PySCF: N 1s was, on average over 5 shifts, 0.07 eV (2%) off. The oxide's binding energies include this model's interface dipole, and are probably too high: against 18 measurements, such stacks' barriers for electrons in our DFT code's HSE06 were 0.8 eV off on average (25%) with oxidised interfaces and 1.3 eV (42%) with stoichiometric ones, mostly too low. In r²SCAN, in two stacks on Ru, a 4 × 4 mesh of k-points lowered the metal's line by 0.12 to 0.13 eV, which can be most of a metal atom's shift, and six of the oxide's by up to 0.06 eV (6% of a shift of 1 eV). In four stacks, twice the area moved eight of the oxide's lines by −0.07 to +0.12 eV. It raised most those whose hole draws part of an electron into the oxide, as happens where the barrier is low. ", "conventions": "A shift is positive where the binding energy is higher, and counts from a layer's mean line in the clean stack: N 1s from that of the electrode. A mean line is that of the layer's regular inner atoms, with their mean initial state and the mean screening of up to three of them. In the oxide they are those 3 to 5.5 Å from the metal, which screens them more than it would a thick film, and so unevenly that this zero is uncertain by a few tenths of an eV. A shift's initial-state part is that of the core's Kohn–Sham level in the ground state, and its final-state part is the rest, which comes from how the hole is screened. Each binding energy is calculated as a difference from the same line in a gas, and put on an absolute scale by the measured N 1s at 405.56 eV in NH₃ (as given in Huang, J. Chem. Theory Comput., 20, 7990, 2024). A shift uses no measured value. Bader charges are our DFT code's, in r²SCAN, without the hole. Atoms keep their numbers in the clean stack. A depth counts from the plane that divides two layers, which an interface's own atoms can lie on either side of. Added atoms follow the last. A change is an atom's binding energy with the defect, less its own in the clean stack. Places in Å count from the defect's centre, with z across the layers.", "mean_lines_of_the_clean_stack": [{"line": "N 1s", "layer": "electrode", "inner_atoms": 12, "of_which_a_hole_counts_in_the_mean": 1, "shift_eV": "the zero", "N 1s binding energy from the Fermi level, eV": {"r²SCAN": 397.16, "LAK": 397.1, "PBEsol": 397.37}, "standard_deviation_of_their_initial_state_shifts_in_PBEsol_eV": 0.01}], "the_same_atoms_in_the_clean_stack": [{"atom": "N60", "place": "4.2 Å into the electrode from the electrode's outer plane at interface 1", "bonds_angstrom": {"Ti93": 2.09, "Ti45": 2.091, "Ti71": 2.104, "Ti65": 2.104, "Ti64": 2.115, "Ti72": 2.126}, "bader_charge": -1.85, "N 1s shift, eV": {"r²SCAN": 0.0, "LAK": 0.0, "PBEsol": 0.0}, "parts_of_PBEsol's_shift_eV": {"initial_state": -0.01, "final_state": 0.01}, "N 1s binding energy from the Fermi level, eV": {"r²SCAN": 397.16, "LAK": 397.09, "PBEsol": 397.37}}, {"atom": "N52", "place": "4.2 Å into the electrode from the electrode's outer plane at interface 2", "bonds_angstrom": {"Ti37": 2.074, "Ti85": 2.077, "Ti63": 2.097, "Ti56": 2.1, "Ti55": 2.133, "Ti64": 2.136}, "bader_charge": -1.85, "N 1s shift, eV": {"r²SCAN": 0.02, "LAK": 0.03, "PBEsol": 0.02}, "parts_of_PBEsol's_shift_eV": {"initial_state": 0.0, "final_state": 0.02}, "N 1s binding energy from the Fermi level, eV": {"r²SCAN": 397.18, "LAK": 397.12, "PBEsol": 397.4}}], "with_the_defect": [{"place": "4.2 Å into the electrode from the electrode's outer plane at interface 1", "atoms_with_a_hole": [{"atom": "N60", "which": "2.2 Å from the defect's centre", "place": "4.2 Å into the electrode from the electrode's outer plane at interface 1", "bonds_angstrom": {"Ti71": 2.053, "Ti93": 2.056, "Ti45": 2.06, "Ti65": 2.075, "Ti72": 2.102}, "bader_charge": -1.71, "N 1s shift, eV": {"r²SCAN": -0.6, "LAK": -0.62, "PBEsol": -0.58}, "parts_of_PBEsol's_shift_eV": {"initial_state": -0.53, "final_state": -0.05}, "N 1s binding energy from the Fermi level, eV": {"r²SCAN": 396.56, "LAK": 396.48, "PBEsol": 396.8}, "change_eV": {"r²SCAN": -0.6, "LAK": -0.61, "PBEsol": -0.57}, "parts_of_PBEsol's_change_eV": {"initial_state": -0.52, "final_state": -0.05}}, {"atom": "N52", "which": "2.2 Å from the defect's centre", "place": "4.2 Å into the electrode from the electrode's outer plane at interface 2", "bonds_angstrom": {"Ti37": 2.045, "Ti85": 2.048, "Ti56": 2.052, "Ti63": 2.073, "Ti55": 2.108}, "bader_charge": -1.71, "N 1s shift, eV": {"r²SCAN": -0.57, "LAK": -0.59, "PBEsol": -0.55}, "parts_of_PBEsol's_shift_eV": {"initial_state": -0.52, "final_state": -0.03}, "N 1s binding energy from the Fermi level, eV": {"r²SCAN": 396.59, "LAK": 396.51, "PBEsol": 396.83}, "change_eV": {"r²SCAN": -0.59, "LAK": -0.61, "PBEsol": -0.57}, "parts_of_PBEsol's_change_eV": {"initial_state": -0.52, "final_state": -0.05}}], "near_atoms_angstrom": {"N59": [2.11, -0.44, -0.03], "N53": [-2.1, 0.47, -0.03], "N60": [-0.3, -2.16, -0.03], "N80": [0.0, -0.01, 2.2], "N52": [0.31, 2.19, -0.04], "N32": [0.0, 0.02, -2.23], "Ti65": [-2.31, -1.61, -0.05], "Ti63": [2.3, 1.63, -0.04], "Ti86": [-2.01, 0.43, 2.0], "Ti85": [0.29, 2.04, 2.0], "Ti92": [2.01, -0.41, 2.02], "Ti93": [-0.3, -2.04, 2.02], "Ti38": [-1.99, 0.44, -2.08], "Ti45": [-0.3, -2.01, -2.08], "Ti44": [1.99, -0.4, -2.09], "Ti37": [0.3, 2.06, -2.08], "Ti71": [1.73, -2.47, -0.04]}, "PBEsol's initial-state changes of the near atoms' lines, with no hole, eV": {"N59 1s": -0.5, "N53 1s": -0.51, "N60 1s": -0.52, "N80 1s": -0.5, "N52 1s": -0.52, "N32 1s": -0.4, "Ti65 2p": 0.07, "Ti63 2p": 0.08, "Ti86 2p": 0.03, "Ti85 2p": 0.03, "Ti92 2p": 0.03, "Ti93 2p": 0.04, "Ti38 2p": -0.03, "Ti45 2p": -0.01, "Ti44 2p": -0.03, "Ti37 2p": 0.0, "Ti71 2p": 0.04}}], "agreement_of_the_functionals_on_the_changes": {"margin": 0.1, "all methods": {"on_each_atom's_sign": {"agree": 2, "disagree": 0}, "on_each_pair's_order": {"agree": 0, "disagree": 0, "too_close_to_tell": 1}}, "LAK against r²SCAN": {"on_each_atom's_sign": {"agree": 2, "disagree": 0}, "on_each_pair's_order": {"agree": 0, "disagree": 0, "too_close_to_tell": 1}, "mean_difference": -0.015, "mean_absolute_difference_as_percent_of_the_mean_size": 2.5, "mean_absolute_difference_in_changes_between_atoms_as_percent_of_their_mean_size": null}, "PBEsol against r²SCAN": {"on_each_atom's_sign": {"agree": 2, "disagree": 0}, "on_each_pair's_order": {"agree": 0, "disagree": 0, "too_close_to_tell": 1}, "mean_difference": 0.025, "mean_absolute_difference_as_percent_of_the_mean_size": 4.2, "mean_absolute_difference_in_changes_between_atoms_as_percent_of_their_mean_size": null}}, "median minutes for one hole on 32 CPUs, with each functional starting from the last one's orbitals": {"PBEsol": 12.7, "r²SCAN": 9.7, "LAK": 21.9}, "run_times": ["single points of the ground state in VASP, in PBEsol, then r²SCAN, then LAK, 2 runs (295 to 296 atoms): 3,055 to 3,350 s each on 32 vCPUs (AMD EPYC, Intel Xeon).", "single points with a core hole in VASP, in PBEsol, then r²SCAN, then LAK, 5 runs (295 to 296 atoms): 1,486 to 3,276 s each on 32 vCPUs (AMD EPYC, Intel Xeon)."]}